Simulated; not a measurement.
{"formula": "BaTi4O9", "space_group": "Pmmn", "property": "barrier to an ion's migration", "of": {"ion": "Ba", "charge": 2, "mechanism": "vacancy", "path": "the easiest"}, "method": {"name": "HSE06 in a supercell, on paths from nudged elastic bands in the learned potential PET-MAD", "program": "The DFT code, with UPET 0.3.1 and ASE 3.30 for the paths", "known_error": "In our tests on 21 barriers of charged defects in insulators, nearly all of them vacancies, HSE06 missed the measured one by 0.16 eV on average and was too low in 17, where r²SCAN missed by 0.13 eV."}, "notes": ["The barrier is the least energy, above the lowest form of one isolated vacancy, at which the hops that were found join into an endless path. The energy to make the vacancy, its binding to other defects, and zero-point motion are left out.", "The supercell has 112 atoms and repeats every 9.9 Å, with the crystal's lattice held. The vacancy is made by removing Ba²⁺, against a uniform background charge, so no polaron goes with it. The lattice is r²SCAN's, and HSE06's own could give another barrier. The potential has no notion of charge, so its own energies may be those of another charge.", "The potential's own figures come from structures that the learned potential PET-MAD relaxed and DFT didn't. The potential was trained on r²SCAN, and has no notion of charge.", "HSE06 samples the supercell's whole zone with one special k-point.", "The search follows a limited number of forms and hops, and can miss a lower path.", "Fixed settings of the search for hops, unless a run says otherwise: BFGS relaxes the defect's forms to 0.015 eV/Å or for 150 steps, whichever comes first. Each hop is first relaxed halfway along, in up to 5 of the roomiest ways past the atoms in between. Only hops that may bear on a barrier, and a few more, get a band, by one of those ways. Another way gets one only if its middle lies below that band's top, so a lower way can be missed. A band starts with 5 to 9 images between its ends, and has springs of 1 eV/Å² and the improved tangent. FIRE moves it to 0.3 eV/Å or for 25 steps, and then, with its top image climbing and looser limits for the others, to 0.04 eV/Å or for 80 steps. A band that passes a resting place is split there. A top image that hasn't settled is then moved on its own, by BFGS. A hop is given up if its ends relax to other places, if over 0.12 eV/Å is left on its top image, or if an atom jumps over 2.2 Å between images. In a larger cell BFGS relaxes each form and saddle to 0.01 eV/Å or for 110 steps, with a saddle kept from moving along its band. Any band still running 120 minutes into the search is stopped, and so is any relaxation at 180 minutes.", "Fixed settings of DFT's correction of a hop: it takes up to 10 quasi-Newton steps, which start from the potential's force constants and move no atom over 0.2 Å. They end once the next is predicted to change the energy by under 0.02 eV, or 0.06 after the last that is allowed, and that change is added. A saddle whose first forces reach 0.15 eV/Å (rms) is also tested by a step off it, if any step is left. HSE06 takes its own such steps after the semilocal functional's, from that one's geometry and force constants wherever it has settled the cell.", "The remaining notes are on the crystal's structure and ground state.", "In a wide-gap oxide of Ti, V, Nb, Ta, Mo or W, the gap in r²SCAN is typically 0 to 15% below the measured edge of absorption, by our tests."], "caution": "Some of these results are doubtful; see the notes after them.", "structure": {"origin_choice": 2, "cell": {"a": 3.786, "b": 14.571, "c": 6.323}, "sites": [["Ba", "2a", 0.25, 0.25, 0.2118], ["Ti", "4e", 0.25, 0.538, 0.695], ["Ti", "4e", 0.25, 0.6284, 0.248], ["O", "2b", 0.25, 0.75, 0.1604], ["O", "4e", 0.25, 0.0104, 0.3485], ["O", "4e", 0.25, 0.0994, 0.7593], ["O", "4e", 0.25, 0.5956, 0.938], ["O", "4e", 0.25, 0.6511, 0.5431]], "relaxed_in": "r²SCAN", "starting_structure": "a calculated one from the Materials Project"}, "values": {"barrier_eV": 1.28, "path_crosses_the_crystal": "along a", "hops_calculated_in_DFT": [{"between": "two Ba sites", "length_Å": 3.79, "direction": "along a", "saddle_above_the_lowest_form_eV": 1.28}], "neighbours_of_the_moving_ion": {"at_the_limiting_saddle": "5 O at 2.40 to 2.59 Å and 4 Ti at 3.28 to 3.44 Å", "nearest_other_atom_there": "O at 3.93 Å", "nearest_O_there_had_they_not_moved": "2.16 to 2.42 Å", "nearest_O_when_it_is_on_its_lattice_site": "10 at 2.84 to 3.09 Å"}, "by_the_learned_potential_alone": {"barrier_without_size_correction_eV": 1.76, "energies_along_the_limiting_hop_without_size_correction_eV": [0.0, 0.3, 1.15, 1.76, 1.17, 0.31, 0.0], "limiting_hop_bows_by_Å": 0.0}}, "ground_state": {"method": "r²SCAN", "program": "dft", "energy_above_hull_meV_per_atom": 9, "magnetic_order": "none"}, "notes_on_the_results": {"notes": ["The barrier isn't corrected for the strain between the defect and its periodic copies, which is often worth 0.1 eV. The potential's correction, from a cell of 224 atoms (12.7 Å), wasn't applied, since the potential misses HSE06's energy for a form or saddle here by over 0.2 eV. By a sum over point charges, the charge's interaction with its copies makes the barrier too high by about 0.9 eV divided by the static permittivity, which wasn't calculated.", "For comparison, r²SCAN by the DFT code puts the limiting saddle 1.52 eV above the same form of the vacancy, in the same supercell, where HSE06 has 1.28. r²SCAN's forces were already small for the vacancy, which it left as the potential had relaxed it.", "On the vacancy as the potential had relaxed it, HSE06 found forces of 0.19 eV/Å (rms), and took 1 step, which moved atoms by up to 0.08 Å. On the saddle as r²SCAN had relaxed it, HSE06 found forces of 0.20 eV/Å (rms), and took 1 step, which moved atoms by up to 0.03 Å.", "In the supercell the potential has 1.76 eV for the saddle that limits its own easiest path, and on the same structures, with no atom moved, a second potential, PET-OMat, has 1.78 eV."]}, "run_times": {"this_property": ["HSE06 single point, 6 runs: from 14 s (28 atoms, 12 k-points) to 2.8 min (111 atoms, 1 k-point, charged cell) on 16 vCPUs (AMD EPYC), summing to 9.8 min.", "r²SCAN single point, 4 runs: from 11 s (28 atoms, 12 k-points) to 51 s (111 atoms, 1 k-point, charged cell) on 4 vCPUs (AMD EPYC), summing to 2.5 min.", "The learned potential PET-MAD, relaxations and nudged elastic bands for a vacancy's hops, then single points of the smaller cell in PET-OMat (111 atoms, at least 1 path, minima and saddles relaxed again with 223 atoms): 2.2 min on 16 vCPUs (AMD EPYC).", "The learned potential PET-MAD, finite-difference Hessian to precondition DFT's steps, 2 runs (111 atoms): 1.8 to 2.0 min each on 4 vCPUs (Intel Xeon).", "Together these used 3.6 vCPU-hours."]}}